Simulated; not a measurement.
{"formula": "Hf6GeAs3P2", "space_group": "C2/m", "property": "orbital make-up of the electronic states", "method": {"name": "r²SCAN, with Löwdin's projections of the states", "program": "our DFT code", "known_error": "In our tests on 61 crystals, our DFT code and VASP agreed within 0.05 eV on a centre and 1 point on a share nine times in ten, but another choice of orbitals often changes a share by 10 to 60% of itself, and typically moves a centre by 0.1 eV, or by 0.3 for an early metal's d and 0.7 for a metal's p."}, "notes": ["Our DFT code projects the states on free atoms' orbitals, made orthogonal by Löwdin's method, and our own script averages over energy, so counts and shares are approximate.", "A shell's centre is the mean energy of the middle 80% of its filled states, over all its element's atoms, and its marks are the means around their 10% and 90% points. Its count includes its share of the bonds, so a formally empty shell has one too.", "Energies are from the Fermi level, and states are counted down to −17 eV. A shell may have gaps between its marks, so its centre is a mean and needn't be a level. Weight in a distant band can pull a mark far out, and the centre too.", "Densities of states are of both spins, and are converged to about 5%, except beside narrow peaks and in dips. Those at the Fermi level are averaged over about 0.1 eV, so beside a steep edge they take in its tail.", "The rest of the states lies in shells that aren't named, such as most elements' outer s, or in no orbital, as between the atoms. Most metals' empty p shells aren't projected on, so their neighbours' counts and shares take in part of that weight.", "These states are calculated without spin–orbit coupling, which would split Hf 5d."], "values": {"filled_shells": {"Hf 5d": {"electrons_per_atom": 3.1, "centre_eV": -3.67, "lower_mark_eV": null, "upper_mark_eV": -0.6}, "Ge 4s": {"electrons_per_atom": 1.3, "centre_eV": -9.54, "lower_mark_eV": -10.0, "upper_mark_eV": -7.0}, "Ge 4p": {"electrons_per_atom": 3.1, "centre_eV": -3.17, "lower_mark_eV": -5.7, "upper_mark_eV": -1.5}, "As 4s": {"electrons_per_atom": 1.5, "centre_eV": -12.06, "lower_mark_eV": -13.1, "upper_mark_eV": -10.1}, "As 4p": {"electrons_per_atom": 3.8, "centre_eV": -4.03, "lower_mark_eV": -6.0, "upper_mark_eV": -2.0}, "P 3p": {"electrons_per_atom": 3.8, "centre_eV": -4.75, "lower_mark_eV": -6.4, "upper_mark_eV": -3.0}}, "states_at_the_fermi_level_per_eV_per_atom": 0.35, "mean_states_per_eV_per_atom_in_ranges_from_the_fermi_level": {"−1.5 to 0 eV": 0.28, "−0.3 to 0 eV": 0.31, "0 to 0.3 eV": 0.37, "0 to 1.5 eV": 0.51}, "shares_at_the_fermi_level_percent": {"Hf 5d": 80, "As 4p": 8, "P 3p": 3, "Ge 4p": 2, "As 4s": 1, "the rest": 7}, "states_at_the_fermi_level_per_eV_per_atom_of_its_element": {"Hf 5d": 0.57, "Ge 4s": 0.007, "Ge 4p": 0.09, "As 4s": 0.008, "As 4p": 0.11, "P 3p": 0.062}}, "structure": {"cell": {"a": 16.524, "b": 3.767, "c": 7.577, "beta": 103.75}, "sites": [["Hf", "4i", 0.1683, 0, 0.1014], ["Hf", "4i", 0.1735, 0, 0.5697], ["Hf", "4i", 0.4932, 0, 0.7492], ["Ge", "2a", 0, 0, 0], ["As", "2c", 0, 0, 0.5], ["As", "4i", 0.336, 0, 0.1679], ["P", "4i", 0.3331, 0, 0.6665]], "relaxed_in": "r²SCAN", "starting_structure": "a calculated one from the Alexandria database"}, "ground_state": {"method": "r²SCAN", "program": "our DFT code", "energy_above_hull_meV_per_atom": 80, "magnetic_order": "none"}, "notes_on_the_results": {"notes": ["Part of Hf 5d lies far down, among the s bands, which pull its lower mark down to −9.3 eV, so that isn't given as a value.", "Within 1.5 eV of the Fermi level the density of states, per eV and atom and averaged over about 0.1 eV, is highest (0.75) at the upper end of that range. Within 1.5 eV of the Fermi level it is lowest (0.17) at −1.40 eV."]}, "run_times": {"this_property": ["Our DFT code, r²SCAN single point with density of states (12 atoms, 500 k-points, 2,916-point k-mesh for the density of states): 3.6 min on 16 vCPUs (Intel Xeon)."]}}